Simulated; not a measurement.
{"formula": "Li3BN2", "space_group": "P2_1/c", "property": "point defect", "of": {"defect": "interstitial N"}, "method": {"name": "r²SCAN supercell at one k-point, searched from several starting structures in PBEsol, corrected for its size, and set against HSE06's band edges", "program": "VASP 6.6.1, with our DFT code for the band edges and the permittivity, and pydefect 0.10.1 for the correction", "known_error": "This sort of defect wasn't checked systematically, but donors' levels deeper than 0.1 eV were 0.4 eV from measured ones on average, and anion vacancies' 0.6 eV, and localised holes were up to 0.8 eV too deep; formation energies were 0.5 eV off for Schottky and Frenkel pairs, nearly all in halides, and a like calculation of neutral oxygen vacancies was 0.8 eV off."}, "notes": ["Charges from +3 to −3 were calculated, in a supercell of 96 atoms whose images lie 9.7 Å apart. There, at one mean-value k-point, away from Γ, VASP relaxed 25 defect structures with PBEsol, and then, with r²SCAN, the best at each charge that the defect held. A relaxation stops, often at its first step in the second functional, once it is predicted to gain under 4 meV more in the first or 8 meV in the second, and that gain is counted. One that runs out of steps may have up to 50 meV left. The size correction (after Kumagai and Oba) uses a static permittivity of 7.7 to 11.2 by axis.", "The remaining notes are on the crystal's structure and ground state.", "The gap in r²SCAN is typically 20 to 30% too narrow, by our tests."], "caution": "Some of these results are doubtful; see the notes after them.", "structure": {"cell": {"a": 5.105, "b": 7.039, "c": 6.722, "beta": 112.85}, "sites": [["Li", "4e", 0.2428, 0.2078, 0.3136], ["Li", "4e", 0.2487, 0.5126, 0.1247], ["Li", "4e", 0.2503, 0.5167, 0.5012], ["B", "4e", 0.2851, 0.6803, 0.8239], ["N", "4e", 0.0652, 0.5618, 0.7813], ["N", "4e", 0.4938, 0.2032, 0.1338]], "relaxed_in": "r²SCAN", "starting_structure": "a calculated one from the Materials Project"}, "values": {"host_band_gap_eV": 4.7, "stable_charges": [1, 0, -1, -2, -3], "transition_levels": [{"charges": "+1/0", "above_valence_band_eV": 0.68, "below_conduction_band_eV": 4.03}, {"charges": "0/-1", "above_valence_band_eV": 2.28, "below_conduction_band_eV": 2.43}, {"charges": "-1/-2", "above_valence_band_eV": null, "below_conduction_band_eV": null}, {"charges": "-2/-3", "above_valence_band_eV": 3.33, "below_conduction_band_eV": 1.37, "kind": "hole localised at the defect"}], "formation_energy_with_fermi_level_at_valence_band_top_eV": {"+1": 3.25, "0": 3.93, "-1": 6.21, "-2": 9.16, "-3": 12.49}, "formation_energy_with_fermi_level_in_mid_gap_eV": 3.85, "growth_for_these_energies": {"favours_the_defect": "most", "chemical_potentials_from_elements_at_0_K_eV": {"N": -1.03}, "in_equilibrium_with": ["N₂ gas at 1000 K and 1 bar"]}, "opposite_growth": {"chemical_potentials_from_elements_at_0_K_eV": {"N": -2.63}, "in_equilibrium_with": ["elemental Li", "solid Li₈B₇ from our own calculations"], "adds_to_formation_energy_eV": 1.6}, "unpaired_electrons": {"+1": null, "0": 1, "-1": 0, "-2": 1, "-3": 0}, "capture_of_a_carrier": {"charge_before": 0, "captures": "electron", "zero_phonon_line_eV": 2.42, "relaxation_energy_eV": 1.45, "mean_phonon_energy_meV": 99, "huang_rhys_factor": null, "classical_barrier_to_nonradiative_capture_eV": 0.16, "emission_peak_if_radiative_eV": 0.97, "emission_width_at_300_K_eV": 0.91}}, "ground_state": {"method": "r²SCAN", "program": "our DFT code", "energy_above_hull_meV_per_atom": 0, "magnetic_order": "none"}, "notes_on_the_results": {"notes": ["Aligned by the mean electrostatic potential, HSE06's valence-band top lies 0.57 eV below r²SCAN's, and its conduction-band bottom 0.12 eV above r²SCAN's, whose gap is 4.01 eV with the supercell's settings. Unless it is said below, a deep level stays put while those edges move, so its depth changes by that edge's shift.", "The level (−1/−2) isn't settled, since if the localised hole comes out too deep, it comes out too near the valence band. The crossing (−1/−3) doesn't depend on that, and lies 3.15 eV above the valence-band top. At the level (−2/−3) the hole is localised on a pair of N that were 2.45 Å apart. Its energy is taken from the orbital that it empties, in the distorted cell with that orbital filled, since r²SCAN would spread it out, and moves with the valence-band top from r²SCAN to HSE06.", "At a charge of −3, it has 2 B at 1.50 Å and 5 Li at 1.92 to 2.20 Å. At a charge of −1, it has 1 B at 1.45 Å, 1 N at 1.68 Å and 5 Li at 1.90 to 2.20 Å. At a charge of 0, with one unpaired electron and 83% of the atoms' spin on two N, it has 1 N at 1.44 Å and 1 B at 1.47 Å. At a charge of +1, with two unpaired electrons and 82% of the atoms' spin on three N, it has 1 N at 1.38 Å and 1 B at 1.47 Å. At a charge of −2 the defect has the localised hole. It is shared by two N, which close from 2.45 to 2.29 Å and hold 39% and 25% of its orbital. Farther out, one Li at 2.89 Å moves most, by 0.29 Å outwards.", "From its element at 0 K, whatever else that would form, it costs 1.03 eV less.", "At a charge of 0 the defect can capture an electron from the conduction-band bottom, which frees 2.42 eV. The atoms then move, by 4.4 amu^½ Å in mass-weighted distance, and give 1.45 eV to phonons, so the emission peaks at 0.97 eV. Of that relaxation, 0.38 eV is the correction for the cell's size, mostly for the ions' polarisation beyond it. The motion and its forces are only those within the cell. By the forces that set off that motion, the phonons' mean energy is 99 meV, and so the Huang–Rhys factor is 15. That makes the band 0.89 eV wide at half its height in the cold, and 0.91 eV at 300 K. The two states' parabolas cross 0.16 eV up, which is the classical barrier to capture without light. Any error in HSE06's gap passes into these energies. Stiff modes rule the phonons' mean energy, and far softer ones the atoms' motion, so that Huang–Rhys factor can't be trusted. The electron is taken from its band's edge, though by this method it first traps itself in this crystal, by perhaps 0.42 eV, which would lower the zero-phonon line by as much. In our tests in GaN, this method's emission peaks were 0.15 to 0.9 eV too low.", "The spin isn't settled, since with no unpaired electrons the charge of +1 lies only about 0.14 eV higher than with two.", "By this method a hole also traps itself in the perfect crystal, by perhaps 0.26 eV, so no more than the rest of its depth binds it to the defect.", "These numbers aren't settled, and are only for information. Counted from the valence-band top, the runs put the level (−1/−2) at 2.96 eV.", "N₂ is taken as no richer than at 1000 K and 1 bar, and all else is at 0 K. With the Fermi level less than 0.54 eV below the conduction-band bottom its energy is below zero, so it would form until it had pushed the Fermi level back.", "The size correction reaches 1.6 eV, so the energy at a charge of −3 is less sure. The charge −2 is stable by only 0.19 eV, which is within this method's error, so it may not be stable at all. Each charge's spin was chosen at a k-point that splits degenerate levels, and in PBEsol unless another came close there, so a higher one may be the true one. Only its likeliest places were calculated, so a lower one may have been missed. Only the nearest neighbours are listed, so longer bonds may be left out. HSE06 often makes so wide a gap too narrow, by a few tenths of an eV or, in the widest, by over 2 eV, so levels may lie further from one edge or both than is given, and one just inside the true gap may be missed. The edges' error also passes into the formation energies of charged states, and of those with a shallow or localised carrier."]}, "run_times": {"this_property": ["Our DFT code, r²SCAN single point (24 atoms, 48 k-points): 10 s on 4 vCPUs (Intel Xeon).", "Our DFT code, HSE06 single point with band energies (24 atoms, 24 k-points, bands at 3 k-points): 40 s on 16 vCPUs (AMD EPYC).", "Our DFT code, r²SCAN single point with band energies (24 atoms, 90 k-points, bands at 4 k-points): 18 s on 4 vCPUs (AMD EPYC).", "Our DFT code, r²SCAN DFPT Γ-point phonons, permittivity and Born charges with their ground state (24 atoms, 48 k-points, further k-points of its own for the field's response): 36 s on 16 vCPUs (AMD EPYC).", "pydefect, finite-size charge corrections, 40 runs: 2 to 6 s each on 4 vCPUs, summing to 1.7 min.", "Its runs, timed or not, include those on the perfect crystal, and any on an element, but not those behind its hull of competing phases."]}}